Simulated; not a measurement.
{"what": "The passage of one Al atom through monolayer 1H-MoS₂ with a vacancy of one Mo and three of its S neighbours (cut from the upper face).", "series": ["Metals through monolayer 1H-MoS₂ with a vacancy of one Mo and three of its S neighbours (cut from the upper face) (the metal changes)", "Al through openings in monolayer 1H-MoS₂ (the opening changes)"], "method": "Plane-wave PAW DFT in our DFT code, with a smooth cutoff about 450 eV, Gaussian smearing of 0.01 eV, a dipole correction and a search for lower electronic states at each minimum and top. Structures, and every value that names no other method, are from r²SCAN+rVV10 on Γ alone, at its own lattice constant. The values of HSE06+rVV10, rev-vdW-DF2, RPBE are single points at those structures, and not their own minima or saddles. HSE06's rVV10 has our DFT code's own fitted damping. RPBE has no dispersion. Each value under energies includes the change that r²SCAN+rVV10 gave on a Γ-centred 3×3 k-mesh. The periodic cell is neutral, with one guest, and the sheet free-standing, with no substrate, metal film or field. Energies are static, with no zero-point or thermal terms, and with collinear spin and no spin–orbit coupling.", "search": "The learned potential PET-MAD-S 1.6 proposed the structures: it dropped the atom on up to ten spots of each face (or of one, where they're alike) and put it at 16 random places in the sheet, all within 2.4 Å of the defect's middle, and relaxed 1 way through, of which 1 had its minima relaxed in DFT. The minima and tops given here were then relaxed in r²SCAN+rVV10, with every atom free and the cell fixed, the tops by a climbing elastic band. The atom was also dropped into the widest channel, and straight over the potential's best landing, in r²SCAN+rVV10 itself. The path is the lowest over all those hops, which may be joined through copies by symmetry. Hops that looked far lower than the highest weren't climbed. No search was made for a path on which one of the sheet's atoms goes on in the guest's place, so a lower route may exist. Bands were split at their relaxed dips, which then count as stops.", "lab_check": "The barriers are unchecked, as we found no measured one for a metal's passage through a known opening. Against related measurements, mostly on supported sheets or bulk crystals, r²SCAN+rVV10 missed two of our marks. Taking a top under the free atom's energy plus 0.3 eV as passable, it gave 4 of 5 reported outcomes (3 of them inferred with DFT's help), but not the only one that was blocked, Au at bilayer silica. For K on graphene it gave a binding 46% (0.46 eV) stronger, and a height just over 7% lower, than those on graphite, against marks of 25% and 7%. It met our marks on 6 bond lengths in graphene's holes (1.2% off on average; 4 are EXAFS fits of N-doped carbon powders) and on adatoms' sites and magnetism (5 of 6 right, but not Co's site).", "known_errors": "The search can miss a lower path or minimum. A second one, with other random starts and twice the effort, moved 5 of 58 random cases' barriers by over 0.1 eV: one down by 0.4 eV (53%), and four up by 8 to 14%. Another learned potential led DFT to a barrier over 0.1 eV lower in 2 of 27 (by 4 to 5%), and to such a deeper minimum in 1 of 28 (by 7% of its binding). Cells about twice as large moved 10 barriers by 0.05 eV on average (1.5% of their mean, but 45% of the smallest), and their binding energies by up to 7%, though the cases that depend most on the k-mesh weren't among them. In 4 cases VASP, on the same structures, differed by up to 0.02 eV in the barrier (at most 8%) and up to 0.13 eV in the binding energy (29% of that one).", "definitions": "A minimum counts if the guest has pulled none of the sheet's atoms from its place and lies within 3.2 Å of the defect's axis, or else only where no other was found. A landing is the lowest such one that an atom dropped from that side relaxed into, which can lie within the sheet, or at which the proposed paths stopped at over 2.1 Å from the middle on that side, if the way from there has the same top. A barrier is the path's top over that landing, so it leaves out the energy to get away again afterwards. The binding energy is the free atom's and the empty sheet's, less that of the deepest minimum that counts, which needn't lie on the path. A height is over the sheet's middle plane, as that lies about the atom. The solid metal is fcc Al. Where the atom slides on from such a landing, over humps of under 0.1 eV, to a minimum that still lies over 0.2 Å on its side, that is the landing instead.", "empty_sheet": {"cell": "Mo26S51", "unstrained_lattice_constant_A": 3.172, "faces_are_alike": false, "widest_straight_channel_radius_to_the_nuclei_A": 1.73, "cell_moment_muB": {"r²SCAN+rVV10": 0.0, "HSE06+rVV10": 0.0, "rev-vdW-DF2": 0.0, "RPBE": 0.0}, "highest_filled_and_lowest_empty_level_from_the_upper_vacuum_eV": {"r²SCAN+rVV10": [-5.88, -4.88], "HSE06+rVV10": [-6.18, -4.74]}, "about": "This is the lowest form that was found from starts near the plain cut. One whose atoms have hopped to other sites could be lower.", "largest_move_as_the_opening_relaxed_A": 2.43, "rebuilt": "Its lowest form that was found, which is used here, has moved one S from a height of -1.6 to 0.8 Å."}, "free_atom_moment_muB": {"r²SCAN+rVV10": 1.0, "HSE06+rVV10": 1.0, "rev-vdW-DF2": 1.0, "RPBE": 1.0}, "outcome": "From below the atom can stop at a height of -1.1 Å, but a way that never rises more than 0.1 eV above that leads on to a minimum that is 0.28 eV lower, in r²SCAN+rVV10 on the coarser k-mesh. So that minimum is taken as the landing. In r²SCAN+rVV10 the opening holds the atom 3.1 eV more tightly than the perfect sheet does, so getting away costs more than passing.", "energies": {"barrier_from_above_eV": {"r²SCAN+rVV10": 0.27, "HSE06+rVV10": 0.35, "rev-vdW-DF2": 0.22, "RPBE": 0.2}, "barrier_from_below_eV": {"r²SCAN+rVV10": 0.06, "HSE06+rVV10": 0.13, "rev-vdW-DF2": 0.02, "RPBE": 0.01}, "binding_energy_eV": {"r²SCAN+rVV10": 4.72, "HSE06+rVV10": 4.82, "rev-vdW-DF2": 4.28, "RPBE": 3.94}, "top_over_the_free_atom_eV": {"r²SCAN+rVV10": -4.45, "HSE06+rVV10": -4.47, "rev-vdW-DF2": -4.06, "RPBE": -3.74}, "deepest_minimum_over_the_solid_metal_eV": {"r²SCAN+rVV10": -0.99}, "top_over_the_solid_metal_eV": {"r²SCAN+rVV10": -0.72}, "deepest_minimum_over_an_adatom_on_the_perfect_sheet_eV": {"r²SCAN+rVV10": -3.15, "HSE06+rVV10": -3.14, "rev-vdW-DF2": -2.79, "RPBE": -2.95}, "top_over_an_adatom_on_the_perfect_sheet_eV": {"r²SCAN+rVV10": -2.88, "HSE06+rVV10": -2.79, "rev-vdW-DF2": -2.56, "RPBE": -2.75}}, "agreement": {"barrier_from_above": "The 4 functionals span 0.15 eV (56% of r²SCAN+rVV10's value), and agree on the sign.", "binding_energy": "The 4 functionals span 0.88 eV (19% of r²SCAN+rVV10's value), and agree on the sign.", "top_over_the_free_atom": "The 4 functionals span 0.73 eV (16% of r²SCAN+rVV10's value), and agree on the sign."}, "rates": {"about": "log₁₀ of the passages a second of an atom at the upper landing, by Arrhenius's law with an assumed, and not calculated, attempt frequency of 10¹³ per second. It leaves out getting away on the far side, and the atom's leaving by easier ways.", "at_100_C": {"r²SCAN+rVV10": 9.4, "HSE06+rVV10": 8.3, "rev-vdW-DF2": 10.0, "RPBE": 10.3, "spread_in_decades": 2.0}, "at_400_C": {"r²SCAN+rVV10": 11.0, "HSE06+rVV10": 10.4, "rev-vdW-DF2": 11.4, "RPBE": 11.5, "spread_in_decades": 1.1}}, "landing_from_above": {"height_A": -0.16, "nearest_neighbours_A": {"S": [2.22, 2.25, 2.28], "Mo": [2.67, 2.84]}, "guest_hirshfeld_moment_muB": 0.05, "guest_bader_charge_e": 1.97, "largest_move_of_a_sheet_atom_A": 0.67, "cell_moment_muB": {"r²SCAN+rVV10": 1.0, "HSE06+rVV10": 1.0, "rev-vdW-DF2": 1.0, "RPBE": 1.0}, "highest_filled_and_lowest_empty_level_from_the_upper_vacuum_eV": {"r²SCAN+rVV10": [-5.72, -5.29], "HSE06+rVV10": [-5.99, -5.17]}}, "landing_from_below": {"height_A": -0.75, "nearest_neighbours_A": {"S": [2.25, 2.26, 2.28], "Mo": [2.67, 2.92]}, "guest_hirshfeld_moment_muB": 0.03, "guest_bader_charge_e": 1.95, "largest_move_of_a_sheet_atom_A": 0.59, "cell_moment_muB": {"r²SCAN+rVV10": 1.0, "HSE06+rVV10": 1.0, "rev-vdW-DF2": 1.0, "RPBE": 1.0}, "highest_filled_and_lowest_empty_level_from_the_upper_vacuum_eV": {"r²SCAN+rVV10": [-5.7, -5.22], "HSE06+rVV10": [-6.0, -5.06]}}, "top_of_the_path": {"height_A": -0.48, "nearest_neighbours_A": {"S": [2.23, 2.26, 2.27], "Mo": [2.81, 2.88]}, "guest_hirshfeld_moment_muB": 0.06, "guest_bader_charge_e": 2.03, "largest_move_of_a_sheet_atom_A": 0.72, "cell_moment_muB": {"r²SCAN+rVV10": 1.0, "HSE06+rVV10": 1.0, "rev-vdW-DF2": 1.0, "RPBE": 1.0}, "highest_filled_and_lowest_empty_level_from_the_upper_vacuum_eV": {"r²SCAN+rVV10": [-5.82, -5.38], "HSE06+rVV10": [-6.1, -5.27]}, "energy_of_bending_the_sheet_alone_eV": 1.51}, "path": {"about": "From above to below, in r²SCAN+rVV10, without the finer mesh. Energies count from the landing from above, and the images' include the smearing's entropy.", "steps": [{"minimum_eV": 0.0, "height_A": -0.16, "nearest_neighbours_A": {"S": [2.22, 2.25, 2.28], "Mo": [2.67, 2.84]}}, {"hop": "climbed", "top_eV": 0.28, "images_height_A": [-0.16, -0.16, -0.29, -0.48, -0.75], "images_eV": [0.0, 0.04, 0.15, 0.28, 0.22], "images_cell_moment_muB": [1.0, 1.0, 1.0, 1.0, 1.0]}, {"minimum_eV": 0.22, "height_A": -0.75, "nearest_neighbours_A": {"S": [2.25, 2.26, 2.28], "Mo": [2.67, 2.92]}}], "crosses_this_far_from_the_axis_A": 0.5}, "structures": {"about": "Cartesian positions in Å, from r²SCAN+rVV10, of the guest and of 24 of the sheet's atoms about its way.", "cell": [[14.276, 8.242, 0.0], [-14.276, 8.242, 0.0], [0.0, 0.0, 17.0]], "empty": ["Mo 3.17 0.05 -0.02", "S 4.70 -0.86 1.54", "S 4.72 -0.91 -1.57", "S -3.02 1.74 1.44", "S -3.20 1.85 -1.69", "S 1.18 -0.68 0.83", "Mo -1.60 2.76 -0.19", "S 0.07 1.60 -1.20", "S -1.56 4.50 1.46", "S -1.61 4.60 -1.66", "Mo 1.65 2.79 -0.08", "S 3.13 1.86 1.53", "S 3.20 1.80 -1.61", "S 1.57 4.56 1.51", "S 1.64 4.57 -1.62", "Mo -1.59 -2.82 -0.08", "S -0.04 -3.64 1.53", "S 0.04 -3.67 -1.61", "Mo 1.54 -2.77 -0.02", "S 3.09 -3.64 1.54", "S 3.15 -3.63 -1.57", "S -4.68 -0.89 1.46", "Mo -3.19 0.00 -0.19", "S -1.35 -0.86 -1.20"], "landing_from_above": ["Al -0.31 0.38 -0.22", "Mo 3.13 0.05 -0.03", "S 4.67 -0.85 1.54", "S 4.70 -0.91 -1.57", "S -3.03 1.78 1.45", "S -3.19 1.84 -1.66", "S 1.19 -0.73 1.08", "Mo -1.55 2.75 -0.17", "S 0.09 1.90 -1.80", "S -1.53 4.49 1.47", "S -1.60 4.60 -1.66", "Mo 1.59 2.78 -0.13", "S 3.08 1.87 1.50", "S 3.20 1.81 -1.62", "S 1.54 4.53 1.49", "S 1.63 4.60 -1.64", "Mo -1.58 -2.82 -0.07", "S -0.05 -3.66 1.54", "S 0.03 -3.70 -1.60", "Mo 1.53 -2.78 -0.02", "S 3.09 -3.64 1.54", "S 3.14 -3.63 -1.57", "S -4.64 -0.90 1.49", "Mo -3.13 0.00 -0.13", "S -1.46 -0.99 -1.59"], "landing_from_below": ["Al 0.53 -0.04 -0.64", "Mo 3.13 0.01 -0.04", "S 4.67 -0.87 1.57", "S 4.70 -0.93 -1.56", "S -3.01 1.76 1.43", "S -3.21 1.85 -1.68", "S 1.22 -0.74 1.39", "Mo -1.58 2.75 -0.20", "S 0.05 1.86 -1.73", "S -1.53 4.48 1.45", "S -1.61 4.60 -1.67", "Mo 1.62 2.76 -0.15", "S 3.10 1.85 1.49", "S 3.21 1.79 -1.63", "S 1.56 4.52 1.47", "S 1.64 4.58 -1.66", "Mo -1.58 -2.82 -0.09", "S -0.04 -3.65 1.52", "S 0.06 -3.66 -1.60", "Mo 1.55 -2.71 -0.02", "S 3.09 -3.62 1.55", "S 3.15 -3.59 -1.56", "S -4.66 -0.90 1.48", "Mo -3.17 0.01 -0.16", "S -1.43 -0.91 -1.41"], "top_of_the_path": ["Al 0.31 0.21 -0.45", "Mo 3.09 0.02 -0.03", "S 4.65 -0.86 1.56", "S 4.67 -0.92 -1.56", "S -2.99 1.77 1.43", "S -3.19 1.84 -1.68", "S 1.22 -0.77 1.38", "Mo -1.54 2.74 -0.21", "S 0.05 1.93 -1.84", "S -1.52 4.47 1.44", "S -1.61 4.60 -1.68", "Mo 1.60 2.77 -0.16", "S 3.08 1.86 1.48", "S 3.20 1.79 -1.63", "S 1.56 4.52 1.46", "S 1.64 4.60 -1.67", "Mo -1.59 -2.83 -0.07", "S -0.05 -3.66 1.54", "S 0.06 -3.67 -1.59", "Mo 1.54 -2.72 0.01", "S 3.09 -3.63 1.56", "S 3.14 -3.59 -1.55", "S -4.64 -0.90 1.48", "Mo -3.13 0.00 -0.15", "S -1.39 -0.94 -1.42"]}, "run_times": ["relaxation with r²SCAN+rVV10 in our DFT code (3 atoms): 6 s on 8 vCPUs (AMD EPYC).", "starting structures, relaxed by the learned potential PET-MAD-S 1.6 (77 atoms): 66 s on 4 vCPUs (AMD EPYC).", "r²SCAN+rVV10 relaxations in our DFT code, with searches for lower electronic states, 33 runs (77 to 78 atoms): 94 to 564 s each on 16 vCPUs (AMD EPYC, Intel Xeon).", "a search for resting places and paths, by the learned potential PET-MAD-S 1.6 (78 atoms): 298 s on 8 vCPUs (AMD EPYC).", "r²SCAN+rVV10 climbing elastic band in our DFT code, with a search for lower electronic states at its top, 3 runs (78 atoms): 1,414 to 3,248 s each on 16 vCPUs (Intel Xeon).", "single points in our DFT code, with searches for lower electronic states, by r²SCAN+rVV10, rev-vdW-DF2, RPBE, 5 runs (1 to 78 atoms): 148 to 1,445 s each on 16 vCPUs (AMD EPYC, Intel Xeon).", "HSE06+rVV10 single point in our DFT code, started from r²SCAN+rVV10's, with searches for lower electronic states (78 atoms): 4,457 s on 16 vCPUs (AMD EPYC).", "HSE06+rVV10 single point in our DFT code, started from r²SCAN+rVV10's, with searches for lower electronic states, 2 runs (78 atoms): 57 to 90 s each on one H100.", "single points in our DFT code, with searches for lower electronic states, by r²SCAN+rVV10 (77 atoms): 983 s on 16 vCPUs (Intel Xeon).", "HSE06+rVV10 single point in our DFT code, started from r²SCAN+rVV10's, with searches for lower electronic states, 2 runs (1 to 77 atoms): 21 to 110 s each on one H200.", "r²SCAN+rVV10 relaxation of the solid metal in our DFT code (1 atoms): 6 s on 8 vCPUs (AMD EPYC)."]}